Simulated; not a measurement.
{"formula": "C10H14O3", "space_group": "P2_1", "property": "relaxed structure and formation energy", "method": {"name": "r²SCAN+rVV10", "program": "dft", "known_error": "On molecular and organic crystals with hydrogen in our tests, none with a Hubbard U, it put 14 formation energies 0.1 eV per atom below their measured enthalpies, and made volumes 5% too small, on average. Its competing phases and elements may have used any of our builds. Put on one zero, their energies agreed within 0.13 meV per atom in nine of ten, but about one magnetic run in fifty ended in another state."}, "notes": ["The hull is built from a list of measured and predicted phases of these elements, in the same method. Most of those were relaxed by a learned potential and then loosely by DFT, which in a few left the potential's cell as it was.", "The formation energy leaves out zero-point energy, which matters with so much hydrogen.", "The cohesive energy is relative to free atoms, and not to free molecules.", "An organic compound can lie far above the hull and still keep, since its bonds change only over high barriers.", "The groups are judged by their atoms' distances, and leave out bonds to metals.", "A label such as C1 counts that element's sites, in the structure's order.", "The formation energy is relative to graphite, H₂ molecules and O₂ molecules.", "Our list of phases has no other structure of this formula, so none was compared.", "In a crystal of molecules, the gap in r²SCAN+rVV10 was typically 35 to 45% narrower than by G₀W₀ in our tests."], "values": {"formation_energy_eV_per_atom": -0.326, "energy_above_hull_meV_per_atom": 125, "cohesive_energy_eV_per_atom": 4.71, "band_gap_eV": 3.71, "gap_is_direct": true, "least_direct_gap_eV": 3.71, "density_g_per_cm3": 1.4, "volume_Å3_per_atom": 8.0, "magnetic_order": "none", "covalent_groups_of_non_metals_per_formula_unit": {"C10H14O3": 1}, "dimensions_of_bonding": 0, "is_polar": true, "nearest_neighbours_Å": {"H–O": 1.02, "C–H": 1.09, "C–O": 1.25, "C–C": 1.37}, "neighbours": {"C1": "3 H at 1.09 Å and 1 C at 1.51 Å", "C2, C5, C6 and C8": "2 H at 1.09 to 1.10 Å (106 to 108° apart) and 2 C at 1.49 to 1.53 Å (C–C–C 109 to 114°)", "C3": "1 H at 1.10 Å, 1 O at 1.46 Å and 2 C at 1.51 Å", "C4": "1 H at 1.10 Å and 3 C (1 at 1.51 and 2 at 1.52 Å)", "C7": "3 C (1 at 1.37, 1 at 1.44 and 1 at 1.51 Å)", "C9": "2 O at 1.25 and 1.34 Å and 1 C at 1.44 Å", "C10": "1 O at 1.33 Å and 2 C at 1.37 and 1.49 Å", "H1, H2, H3, H4, H5, H6, H7, H8, H9, H11, H12, H13 and H14": "1 C at 1.09 to 1.10 Å", "H10": "1 O at 1.02 Å, facing 1 O at 1.53 Å (O–H···O 154°)", "O1": "1 H at 1.02 Å and 1 C at 1.33 Å", "O2": "2 C at 1.34 and 1.46 Å (121° apart)", "O3": "1 C at 1.25 Å"}, "lowest_mixture_of_other_formulas": [{"formula": "CH4", "space_group": "I-43m", "share_of_atoms": 0.37, "formation_energy_eV_per_atom": -0.258, "structure_is_from": "the Materials Project"}, {"formula": "H2O", "space_group": "R-3", "share_of_atoms": 0.333, "formation_energy_eV_per_atom": -1.067, "structure_is_from": "the Materials Project"}, {"formula": "C", "share_of_atoms": 0.296}], "energy_above_that_mixture_meV_per_atom": 125}, "structure": {"cell": {"a": 7.991, "b": 6.658, "c": 8.338, "beta": 103.17}, "sites": [["C", "2a", 0.0352, 0.002, 0.3385], ["C", "2a", 0.1017, 0.5, 0.9666], ["C", "2a", 0.0969, 0.4084, 0.7996], ["C", "2a", 0.2433, 0.4044, 0.097], ["C", "2a", 0.2645, 0.4952, 0.2683], ["C", "2a", 0.4145, 0.3934, 0.3861], ["C", "2a", 0.4094, 0.4185, 0.0406], ["C", "2a", 0.4172, 0.93, 0.6666], ["C", "2a", 0.4094, 0.4317, 0.8686], ["C", "2a", 0.4355, 0.9302, 0.848], ["H", "2a", 0.0231, 0.9768, 0.0034], ["H", "2a", -0.0288, 0.4364, 0.5431], ["H", "2a", -0.0134, 0.6637, 0.6568], ["H", "2a", 0.0772, 0.2458, 0.804], ["H", "2a", 0.1641, 0.977, 0.3186], ["H", "2a", 0.1228, 0.662, 0.9601], ["H", "2a", 0.1456, 0.4759, 0.311], ["H", "2a", 0.2101, 0.2452, 0.1059], ["H", "2a", 0.2889, 0.6568, 0.2627], ["H", "2a", 0.3243, 0.9512, 1.0201], ["H", "2a", 0.3205, 0.817, 0.614], ["H", "2a", 0.3902, 0.2316, 0.3844], ["H", "2a", 0.3613, 0.076, 0.6223], ["H", "2a", 0.4269, 0.4443, 0.5125], ["O", "2a", 0.2879, 0.949, 0.8947], ["O", "2a", 0.262, 0.434, 0.7539], ["O", "2a", 0.4567, 0.9459, 0.184]], "relaxed_in": "r²SCAN+rVV10", "before_relaxation": {"source": "a measured one from the Crystallography Open Database", "space_group": "P2_1", "cell": {"a": 7.936, "b": 7.122, "c": 8.57, "beta": 102.82}, "sites": [["C", "2a", 0.0048, 0, 0.3484], ["C", "2a", 0.1126, 0.4942, 0.9534], ["C", "2a", 0.1177, 0.4119, 0.7941], ["C", "2a", 0.2468, 0.4048, 0.0858], ["C", "2a", 0.2538, 0.4845, 0.2509], ["C", "2a", 0.3976, 0.3934, 0.3707], ["C", "2a", 0.4202, 0.4193, 0.0425], ["C", "2a", 0.4297, 0.9326, 0.6684], ["C", "2a", 0.4315, 0.4307, 0.8766], ["C", "2a", 0.4334, 0.9305, 0.8425], ["H", "2a", 0.006, 0.985, 0.027], ["H", "2a", 0.0076, 0.4382, 0.5552], ["H", "2a", 0.0223, 0.6309, 0.6457], ["H", "2a", 0.1, 0.275, 0.791], ["H", "2a", 0.1216, 0.9868, 0.3363], ["H", "2a", 0.133, 0.637, 0.946], ["H", "2a", 0.147, 0.465, 0.281], ["H", "2a", 0.216, 0.271, 0.086], ["H", "2a", 0.276, 0.626, 0.24], ["H", "2a", 0.2873, 0.952, 0.9734], ["H", "2a", 0.339, 0.854, 0.616], ["H", "2a", 0.375, 0.255, 0.361], ["H", "2a", 0.389, 0.057, 0.629], ["H", "2a", 0.398, 0.452, 0.484], ["O", "2a", 0.277, 0.949, 0.8761], ["O", "2a", 0.2899, 0.4329, 0.7595], ["O", "2a", 0.4304, 0.9407, 0.1659]]}}, "measured": ["Measured at an unlisted temperature: a = 7.936 Å, b = 7.122 Å, c = 8.570 Å and β = 102.82° (Kumar et al., Journal of natural products, 2013; COD 1508923). The relaxed volume is 8.5% smaller. In the measured cell, the relaxed fractional coordinates put every atom but H within 0.28 Å of its measured place, and every H within 0.45 Å. A measured place of H is often rough, above all where it was found with X-rays, which hardly see H and put it too near the atom that it is bonded to."], "notes_on_the_results": {"notes": ["DFT reaches this structure both by itself and after a learned potential has taken the relaxation's first steps. No distortion of lower symmetry was looked for, except any that an order of spins or orbitals brings, so the crystal may be unstable against one.", "Its volume ends 9% smaller and its cell's b ends 7% shorter than in the measured structure from which it began. The calculation leaves out thermal and zero-point expansion.", "The strongest bonds, judged by their lengths, form separate C₁₀H₁₄O₃ groups, and the shortest contact between those is H–H at 2.30 Å. Between atoms other than H it is C–C at 3.33 Å.", "No moments survive from a start with parallel spins.", "The band gap is direct, at the zone-boundary point k = (0.5, 0, −0.5). Here k is in the reciprocal axes of the conventional cell."]}, "run_times": {"relaxation_and_ground_state": ["The learned potential PET-MAD, first guess at the structure, which DFT may not use (54 atoms): 30 s on 4 vCPUs (AMD EPYC).", "r²SCAN+rVV10 single point, 2 runs (54 atoms, 24 k-points, spin-polarised): 14 s each on 16 vCPUs (AMD EPYC).", "r²SCAN+rVV10 relaxation, 5 runs (54 atoms): from 12 s (24 k-points, 2 steps) to 30 s (24 k-points, 13 steps) on 16 vCPUs (AMD EPYC), summing to 1.8 min.", "r²SCAN+rVV10 single point with band energies, 3 runs (54 atoms, 24 k-points): from 14 s (bands at 23 k-points) to 26 s (bands at 73 k-points) on 16 vCPUs (AMD EPYC), summing to 54 s.", "Together these used 53 vCPU-minutes."]}}